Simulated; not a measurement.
{"series": "Selective deposition: a molecule's loss from a layer of AcOH [acetic acid] on bare TiN(100), by each co-reactant", "what_changes": "the co-reactant", "about": "These values are gathered from the members' own records, and the series may have further members that aren't given here. A pair of members is compared in the methods that have both. The methods disagree on it if two put it in opposite orders, each by more than any stated margin, and it's otherwise too close to tell if one is within that margin. Signs are counted likewise. A percentage is null where the mean size is within the margin. Agreement between methods doesn't show that they're right.", "quantities": [{"quantity": "the energy of the fastest reaction's top, from the reactants, in eV", "methods_and_checks": ["Each member is the first loss from one small, full layer, of a molecule from its better-held half (or of the nearest pairs, for a disulfide). A molecule's going back as it came is left out of the losses by heat. Which sorts were searched depends on what lies near those molecules, such as a proton of the face's, so a difference between members may be their packings' doing. A lower path, or another reaction altogether, may exist. Plane-wave PAW DFT on slabs in the DFT code. Learned potentials proposed the structures, r²SCAN+rVV10 converged them, and any other method is a single point on those. Energies have no zero-point terms. The fastest of the searched reactions is taken for each member, by transition-state theory at 250 °C and 10 Pa, so its sort can change along the series. No rate can exceed the gas's collisions with a site. A star marks what is bound to the surface, and an amorphous face is one small patch, whose sites may not be typical. A product can fall back until its by-product leaves, or until a further step uses it up, which is assumed to take a second. An H atom that splits off an arriving molecule on a metal is assumed not to return. This method's transition states missed our check against measurements: r²SCAN+rVV10 put 18 of 19, mostly of small molecules on silicon and metals, lower against the gas than experiments do, and was off by 0.38 eV on average (76% of their mean size, or 3.7 decades in a rate at 250 °C), and rev-vdW-DF2 by 0.30 eV (59%). A second check judged r²SCAN+rVV10's mean errors by pass marks that we fixed beforehand. Its measurements are mostly of small molecules, and its desorptions mostly of weakly bound ones, near 200 K. The 55 free-energy barriers to desorption from metals were 22% off, mostly too high, which passes, but is no better than guessing one value for all (rev-vdW-DF2 was 30% off, mostly too low, and misses). Without Au and Ag r²SCAN+rVV10's error is 32%, which would miss. The 31 on bare oxides and graphite were 18% off, which passes (rev-vdW-DF2 was 29% off, and misses). The 20 prefactors of desorption were 1.5 decades off, mostly too high, which only just passes, but is no better than guessing one value for all. The 16 free-energy barriers to a first reaction on metals were 26% off, mostly too low, which misses (rev-vdW-DF2 was 26% off, mostly too low, and misses). The 14 free-energy barriers to a layer's decomposition on metals were 51% off, mostly too high, which misses, and is no better than guessing one value for all (rev-vdW-DF2 was 50% off, and misses). The worst was four times too high, in a perfect layer that left its fragments no free site, and 3 more layers gave no value. The 10 chances that a precursor reacts at a collision were 4.2 decades off, too high in 8, which misses, and is no better than guessing one value for all (rev-vdW-DF2 was 4.0 decades off, too high in 8, and misses). About half of those references are our estimates from the dose that saturates a face, whereas the calculation is for its best site. The 12 chances that H₂ or CH₄ reacts at a collision with a metal were 1.6 decades off, too high in 12, which passes (rev-vdW-DF2 was 1.0 decades off, too high in 10, and passes). The 43 full layers' densities were 27% off, which misses. On metals the outcome was right for 42 of 43 molecules that react on heating, and 18 of 27 that leave whole, which misses. Another 5 of its slowest cases hadn't ended. No rate was checked for a precursor of Mo, Ru or Hf, on a native oxide, or for any precursor on a layer. These are calculated steps on ideal slabs, and no forecast of whether or where a film grows, even where the methods agree. A rule that we built on such steps called 22 of 50 published cases of selective deposition rightly (44%), where always saying “no selectivity” gets 25."], "members": [{"member": "H₂ [hydrogen]", "note": "C₂H₃O₂* + H₂ → AcOH + H*. Another proposed path, which might be lower, came to nothing in DFT. Its saddle is very loose, or another motion's. In r²SCAN+rVV10 its products lie 1.76 eV above that top, which can matter more to its rate. Its cell is the wider one. ", "r²SCAN+rVV10": 1.11, "rev-vdW-DF2": 1.13, "optB88-vdW": 1.1}, {"member": "H₂O [water]", "note": "C₂H₃O₂* + H₂O → AcOH + OH*. A stretch of its way has no located saddle, and a higher one may lie there. Its saddle is very loose, or another motion's. In r²SCAN+rVV10 its products lie 0.88 eV above that top, which can matter more to its rate. Its cell is the wider one. ", "r²SCAN+rVV10": 0.61, "rev-vdW-DF2": 0.69, "optB88-vdW": 0.64}], "agreement": {"margin": 0.03, "all methods": {"on_each_member's_sign": {"agree": 2, "disagree": 0}, "on_each_pair's_order": {"agree": 1, "disagree": 0}}, "rev-vdW-DF2 against r²SCAN+rVV10": {"on_each_member's_sign": {"agree": 2, "disagree": 0}, "on_each_pair's_order": {"agree": 1, "disagree": 0}, "mean_difference": 0.05, "mean_absolute_difference_as_percent_of_the_mean_size": 5.8, "mean_absolute_difference_in_changes_between_members_as_percent_of_their_mean_size": 12.0}, "optB88-vdW against r²SCAN+rVV10": {"on_each_member's_sign": {"agree": 2, "disagree": 0}, "on_each_pair's_order": {"agree": 1, "disagree": 0}, "mean_difference": 0.01, "mean_absolute_difference_as_percent_of_the_mean_size": 2.3, "mean_absolute_difference_in_changes_between_members_as_percent_of_their_mean_size": 8.0}}}, {"quantity": "the fastest reaction's barrier from the bound molecule, in eV", "methods_and_checks": ["Each member is the first loss from one small, full layer, of a molecule from its better-held half (or of the nearest pairs, for a disulfide). A molecule's going back as it came is left out of the losses by heat. Which sorts were searched depends on what lies near those molecules, such as a proton of the face's, so a difference between members may be their packings' doing. A lower path, or another reaction altogether, may exist. Plane-wave PAW DFT on slabs in the DFT code. Learned potentials proposed the structures, r²SCAN+rVV10 converged them, and any other method is a single point on those. Energies have no zero-point terms. The fastest of the searched reactions is taken for each member, by transition-state theory at 250 °C and 10 Pa, so its sort can change along the series. No rate can exceed the gas's collisions with a site. A star marks what is bound to the surface, and an amorphous face is one small patch, whose sites may not be typical. A product can fall back until its by-product leaves, or until a further step uses it up, which is assumed to take a second. An H atom that splits off an arriving molecule on a metal is assumed not to return. This method's transition states missed our check against measurements: r²SCAN+rVV10 put 18 of 19, mostly of small molecules on silicon and metals, lower against the gas than experiments do, and was off by 0.38 eV on average (76% of their mean size, or 3.7 decades in a rate at 250 °C), and rev-vdW-DF2 by 0.30 eV (59%). A second check judged r²SCAN+rVV10's mean errors by pass marks that we fixed beforehand. Its measurements are mostly of small molecules, and its desorptions mostly of weakly bound ones, near 200 K. The 55 free-energy barriers to desorption from metals were 22% off, mostly too high, which passes, but is no better than guessing one value for all (rev-vdW-DF2 was 30% off, mostly too low, and misses). Without Au and Ag r²SCAN+rVV10's error is 32%, which would miss. The 31 on bare oxides and graphite were 18% off, which passes (rev-vdW-DF2 was 29% off, and misses). The 20 prefactors of desorption were 1.5 decades off, mostly too high, which only just passes, but is no better than guessing one value for all. The 16 free-energy barriers to a first reaction on metals were 26% off, mostly too low, which misses (rev-vdW-DF2 was 26% off, mostly too low, and misses). The 14 free-energy barriers to a layer's decomposition on metals were 51% off, mostly too high, which misses, and is no better than guessing one value for all (rev-vdW-DF2 was 50% off, and misses). The worst was four times too high, in a perfect layer that left its fragments no free site, and 3 more layers gave no value. The 10 chances that a precursor reacts at a collision were 4.2 decades off, too high in 8, which misses, and is no better than guessing one value for all (rev-vdW-DF2 was 4.0 decades off, too high in 8, and misses). About half of those references are our estimates from the dose that saturates a face, whereas the calculation is for its best site. The 12 chances that H₂ or CH₄ reacts at a collision with a metal were 1.6 decades off, too high in 12, which passes (rev-vdW-DF2 was 1.0 decades off, too high in 10, and passes). The 43 full layers' densities were 27% off, which misses. On metals the outcome was right for 42 of 43 molecules that react on heating, and 18 of 27 that leave whole, which misses. Another 5 of its slowest cases hadn't ended. No rate was checked for a precursor of Mo, Ru or Hf, on a native oxide, or for any precursor on a layer. These are calculated steps on ideal slabs, and no forecast of whether or where a film grows, even where the methods agree. A rule that we built on such steps called 22 of 50 published cases of selective deposition rightly (44%), where always saying “no selectivity” gets 25."], "members": [{"member": "H₂ [hydrogen]", "note": "C₂H₃O₂* + H₂ → AcOH + H*. Another proposed path, which might be lower, came to nothing in DFT. Its saddle is very loose, or another motion's. In r²SCAN+rVV10 its products lie 1.76 eV above that top, which can matter more to its rate. Its cell is the wider one. ", "r²SCAN+rVV10": 1.22, "rev-vdW-DF2": 1.23, "optB88-vdW": 1.23}, {"member": "H₂O [water]", "note": "C₂H₃O₂* + H₂O → AcOH + OH*. A stretch of its way has no located saddle, and a higher one may lie there. Its saddle is very loose, or another motion's. In r²SCAN+rVV10 its products lie 0.88 eV above that top, which can matter more to its rate. Its cell is the wider one. ", "r²SCAN+rVV10": 1.35, "rev-vdW-DF2": 1.33, "optB88-vdW": 1.34}], "agreement": {"margin": 0.03, "all methods": {"on_each_member's_sign": {"agree": 2, "disagree": 0}, "on_each_pair's_order": {"agree": 1, "disagree": 0}}, "rev-vdW-DF2 against r²SCAN+rVV10": {"on_each_member's_sign": {"agree": 2, "disagree": 0}, "on_each_pair's_order": {"agree": 1, "disagree": 0}, "mean_difference": -0.005, "mean_absolute_difference_as_percent_of_the_mean_size": 1.2, "mean_absolute_difference_in_changes_between_members_as_percent_of_their_mean_size": 23.1}, "optB88-vdW against r²SCAN+rVV10": {"on_each_member's_sign": {"agree": 2, "disagree": 0}, "on_each_pair's_order": {"agree": 1, "disagree": 0}, "mean_difference": 0.0, "mean_absolute_difference_as_percent_of_the_mean_size": 0.8, "mean_absolute_difference_in_changes_between_members_as_percent_of_their_mean_size": 15.4}}}, {"quantity": "the fastest reaction's effective free-energy barrier G at 250 °C and 10 Pa, in eV, such that its rate for a site is (kT/h) exp(−G/kT)", "methods_and_checks": ["Each member is the first loss from one small, full layer, of a molecule from its better-held half (or of the nearest pairs, for a disulfide). A molecule's going back as it came is left out of the losses by heat. Which sorts were searched depends on what lies near those molecules, such as a proton of the face's, so a difference between members may be their packings' doing. A lower path, or another reaction altogether, may exist. Plane-wave PAW DFT on slabs in the DFT code. Learned potentials proposed the structures, r²SCAN+rVV10 converged them, and any other method is a single point on those. Energies have no zero-point terms. The fastest of the searched reactions is taken for each member, by transition-state theory at 250 °C and 10 Pa, so its sort can change along the series. No rate can exceed the gas's collisions with a site. A star marks what is bound to the surface, and an amorphous face is one small patch, whose sites may not be typical. A product can fall back until its by-product leaves, or until a further step uses it up, which is assumed to take a second. An H atom that splits off an arriving molecule on a metal is assumed not to return. This method's transition states missed our check against measurements: r²SCAN+rVV10 put 18 of 19, mostly of small molecules on silicon and metals, lower against the gas than experiments do, and was off by 0.38 eV on average (76% of their mean size, or 3.7 decades in a rate at 250 °C), and rev-vdW-DF2 by 0.30 eV (59%). A second check judged r²SCAN+rVV10's mean errors by pass marks that we fixed beforehand. Its measurements are mostly of small molecules, and its desorptions mostly of weakly bound ones, near 200 K. The 55 free-energy barriers to desorption from metals were 22% off, mostly too high, which passes, but is no better than guessing one value for all (rev-vdW-DF2 was 30% off, mostly too low, and misses). Without Au and Ag r²SCAN+rVV10's error is 32%, which would miss. The 31 on bare oxides and graphite were 18% off, which passes (rev-vdW-DF2 was 29% off, and misses). The 20 prefactors of desorption were 1.5 decades off, mostly too high, which only just passes, but is no better than guessing one value for all. The 16 free-energy barriers to a first reaction on metals were 26% off, mostly too low, which misses (rev-vdW-DF2 was 26% off, mostly too low, and misses). The 14 free-energy barriers to a layer's decomposition on metals were 51% off, mostly too high, which misses, and is no better than guessing one value for all (rev-vdW-DF2 was 50% off, and misses). The worst was four times too high, in a perfect layer that left its fragments no free site, and 3 more layers gave no value. The 10 chances that a precursor reacts at a collision were 4.2 decades off, too high in 8, which misses, and is no better than guessing one value for all (rev-vdW-DF2 was 4.0 decades off, too high in 8, and misses). About half of those references are our estimates from the dose that saturates a face, whereas the calculation is for its best site. The 12 chances that H₂ or CH₄ reacts at a collision with a metal were 1.6 decades off, too high in 12, which passes (rev-vdW-DF2 was 1.0 decades off, too high in 10, and passes). The 43 full layers' densities were 27% off, which misses. On metals the outcome was right for 42 of 43 molecules that react on heating, and 18 of 27 that leave whole, which misses. Another 5 of its slowest cases hadn't ended. No rate was checked for a precursor of Mo, Ru or Hf, on a native oxide, or for any precursor on a layer. These are calculated steps on ideal slabs, and no forecast of whether or where a film grows, even where the methods agree. A rule that we built on such steps called 22 of 50 published cases of selective deposition rightly (44%), where always saying “no selectivity” gets 25."], "members": [{"member": "H₂ [hydrogen]", "note": "C₂H₃O₂* + H₂ → AcOH + H*. Another proposed path, which might be lower, came to nothing in DFT. Its saddle is very loose, or another motion's. In r²SCAN+rVV10 its products lie 1.76 eV above that top, which can matter more to its rate. In r²SCAN+rVV10 that rate is 10^-20.5 s⁻¹. Its cell is the wider one. ", "r²SCAN+rVV10": 3.48, "rev-vdW-DF2": 3.33, "optB88-vdW": 3.53}, {"member": "H₂O [water]", "note": "C₂H₃O₂* + H₂O → AcOH + OH*. A stretch of its way has no located saddle, and a higher one may lie there. Its saddle is very loose, or another motion's. In r²SCAN+rVV10 its products lie 0.88 eV above that top, which can matter more to its rate. In r²SCAN+rVV10 that rate is 10^-7.9 s⁻¹. Its cell is the wider one. ", "r²SCAN+rVV10": 2.18, "rev-vdW-DF2": 2.11, "optB88-vdW": 2.22}], "agreement": {"margin": 0.05, "all methods": {"on_each_member's_sign": {"agree": 2, "disagree": 0}, "on_each_pair's_order": {"agree": 1, "disagree": 0}}, "rev-vdW-DF2 against r²SCAN+rVV10": {"on_each_member's_sign": {"agree": 2, "disagree": 0}, "on_each_pair's_order": {"agree": 1, "disagree": 0}, "mean_difference": -0.11, "mean_absolute_difference_as_percent_of_the_mean_size": 3.9, "mean_absolute_difference_in_changes_between_members_as_percent_of_their_mean_size": 6.2}, "optB88-vdW against r²SCAN+rVV10": {"on_each_member's_sign": {"agree": 2, "disagree": 0}, "on_each_pair's_order": {"agree": 1, "disagree": 0}, "mean_difference": 0.045, "mean_absolute_difference_as_percent_of_the_mean_size": 1.6, "mean_absolute_difference_in_changes_between_members_as_percent_of_their_mean_size": 0.8}}}]}